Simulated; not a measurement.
{"formula": "Na5Pr4Ge4O16F", "space_group": "I-4", "property": "orbital make-up of the electronic states", "method": {"name": "r²SCAN, with Löwdin's projections of the states", "program": "our DFT code", "known_error": "In our tests on 61 crystals, our DFT code and VASP agreed within 0.05 eV on a centre and 1 point on a share nine times in ten, but another choice of orbitals often changes a share by 10 to 60% of itself, and typically moves a centre by 0.1 eV, or by 0.3 for an early metal's d and 0.7 for a metal's p."}, "notes": ["Our DFT code projects the states on free atoms' orbitals, made orthogonal by Löwdin's method, and our own script averages over energy, so counts and shares are approximate.", "A shell's centre is the mean energy of the middle 80% of its filled states, over all its element's atoms, and its marks are the means around their 10% and 90% points. Its count includes its share of the bonds, so a formally empty shell has one too.", "What a shell has below the lowest energy that is counted, as in the 2s bands of N, O and F, is left out, so its count can be short.", "Energies are from the valence-band top, and states are counted down to −12 eV, or −17 for Ge 4s. A shell may have gaps between its marks, so its centre is a mean and needn't be a level. Weight in a distant band can pull a mark far out, and the centre too.", "The shares of the highest filled and the lowest empty state are means over any states that are degenerate with them. Those within 0.3 eV can differ, since a flatter band nearby can outweigh that state.", "The d shell of Pr is wide enough to take in part of the neighbours' states, so its weight in the filled states can be too high.", "The remaining notes are on the crystal's structure and ground state.", "Pr is calculated as trivalent, with its 4f electrons held in the core, so their moment and levels are left out. Its PAW file is pslibrary's, regenerated with an added f projector that was set by agreement with VASP.", "Pr's filled 4f level can really lie above the anions' bands, and narrow the gap greatly.", "The gap in r²SCAN is usually too narrow, unless a real 4f level lies inside it."], "caution": "Some of these results are doubtful; see the notes after them.", "values": {"filled_shells": {"Pr 5d": {"electrons_per_atom": 1.2, "centre_eV": -2.32, "lower_mark_eV": -4.3, "upper_mark_eV": -0.8}, "Ge 4s": {"electrons_per_atom": 0.6, "centre_eV": -6.06, "lower_mark_eV": -9.7, "upper_mark_eV": -5.7}, "Ge 4p": {"electrons_per_atom": 1.0, "centre_eV": -3.24, "lower_mark_eV": -3.9, "upper_mark_eV": -2.4}, "O 2p": {"electrons_per_atom": 5.0, "centre_eV": -1.55, "lower_mark_eV": -4.1, "upper_mark_eV": -0.3}, "F 2p": {"electrons_per_atom": 5.6, "centre_eV": -3.1, "lower_mark_eV": -3.9, "upper_mark_eV": -1.7}}, "shares_within_0.3_eV_of_the_valence_band_top_percent": {"O 2p": 96, "Pr 5d": 1, "the rest": 2}, "shares_within_0.3_eV_of_the_conduction_band_bottom_percent": {"O 2p": 9, "Ge 4s": 8, "Pr 5d": 2, "the rest": 81}, "shares_of_the_highest_filled_state_percent": {"O 2p": 97, "Pr 5d": 1, "the rest": 2}, "shares_of_the_lowest_empty_state_percent": {"Ge 4s": 7, "O 2p": 7, "Pr 5d": 1, "the rest": 84}}, "structure": {"cell": {"a": 12.128, "c": 5.711}, "sites": [["Na", "2a", 0, 0, 0], ["Na", "8g", 0.0868, 0.3953, 0.4741], ["Pr", "8g", 0.116, 0.8177, 0.4743], ["Ge", "8g", 0.1018, 0.248, 0.9895], ["O", "8g", 0.0351, 0.2195, 0.7236], ["O", "8g", 0.0458, 0.1723, 0.2205], ["O", "8g", 0.1061, 0.3902, 0.0445], ["O", "8g", 0.2039, 0.7618, 0.0748], ["F", "2b", 0, 0, 0.5]], "relaxed_in": "r²SCAN", "starting_structure": "a calculated one from the Materials Project"}, "ground_state": {"method": "r²SCAN", "program": "our DFT code", "energy_above_hull_meV_per_atom": 3, "magnetic_order_without_4f_moments": "none"}, "notes_on_the_results": {"notes": ["The rest of the states lies in shells that aren't named, such as most elements' outer s, or in no orbital, as between the atoms. At the conduction-band bottom it is so large that the named shells are a poor description. Most metals' empty p shells aren't projected on, so their neighbours' counts and shares take in part of that weight."]}, "run_times": {"this_property": ["Our DFT code, r²SCAN single point with density of states (30 atoms, 5×5×5 k-mesh, 11×11×11 k-mesh for the density of states): 3.8 min on 16 vCPUs (AMD EPYC)."]}}